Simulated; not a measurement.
{"formula": "Zr4AsN3", "space_group": "P6_3/mmc", "property": "orbital make-up of the electronic states", "method": {"name": "r²SCAN, with Löwdin's projections of the states", "program": "our DFT code", "known_error": "In our tests on 61 crystals, our DFT code and VASP agreed within 0.05 eV on a centre and 1 point on a share nine times in ten, but another choice of orbitals often changes a share by 10 to 60% of itself, and typically moves a centre by 0.1 eV, or by 0.3 for an early metal's d and 0.7 for a metal's p."}, "notes": ["Our DFT code projects the states on free atoms' orbitals, made orthogonal by Löwdin's method, and our own script averages over energy, so counts and shares are approximate.", "A shell's centre is the mean energy of the middle 80% of its filled states, over all its element's atoms, and its marks are the means around their 10% and 90% points. Its count includes its share of the bonds, so a formally empty shell has one too.", "What a shell has below the lowest energy that is counted, as in the 2s bands of N, O and F, is left out, so its count can be short.", "Energies are from the Fermi level, and states are counted down to −12 eV, or −17 for As 4s. A shell may have gaps between its marks, so its centre is a mean and needn't be a level. Weight in a distant band can pull a mark far out, and the centre too.", "Densities of states are of both spins, and are converged to about 5%, except beside narrow peaks and in dips. Those at the Fermi level are averaged over about 0.1 eV, so beside a steep edge they take in its tail.", "The rest of the states lies in shells that aren't named, such as most elements' outer s, or in no orbital, as between the atoms. Most metals' empty p shells aren't projected on, so their neighbours' counts and shares take in part of that weight."], "values": {"filled_shells": {"Zr 4d": {"electrons_per_atom": 2.6, "centre_eV": -3.66, "lower_mark_eV": -6.4, "upper_mark_eV": -0.6}, "As 4s": {"electrons_per_atom": 1.5, "centre_eV": -11.42, "lower_mark_eV": -12.4, "upper_mark_eV": -8.9}, "As 4p": {"electrons_per_atom": 3.7, "centre_eV": -3.36, "lower_mark_eV": -5.4, "upper_mark_eV": -0.9}, "N 2p": {"electrons_per_atom": 4.1, "centre_eV": -5.22, "lower_mark_eV": -6.5, "upper_mark_eV": -3.7}}, "states_at_the_fermi_level_per_eV_per_atom": 0.19, "mean_states_per_eV_per_atom_in_ranges_from_the_fermi_level": {"−1.5 to 0 eV": 0.34, "−0.3 to 0 eV": 0.2, "0 to 0.3 eV": 0.23, "0 to 1.5 eV": 0.39}, "shares_at_the_fermi_level_percent": {"Zr 4d": 79, "N 2p": 11, "As 4p": 6, "As 4s": 1, "the rest": 3}, "states_at_the_fermi_level_per_eV_per_atom_of_its_element": {"Zr 4d": 0.29, "As 4s": 0.009, "As 4p": 0.085, "N 2p": 0.055}}, "structure": {"cell": {"a": 3.332, "c": 23.056}, "sites": [["Zr", "4e", 0, 0, 0.1664], ["Zr", "4f", "1/3", "2/3", 0.0583], ["As", "2c", "1/3", "2/3", 0.25], ["N", "2a", 0, 0, 0], ["N", "4f", "1/3", "2/3", 0.6114]], "relaxed_in": "r²SCAN", "starting_structure": "a calculated one from the Open Quantum Materials Database"}, "ground_state": {"method": "r²SCAN", "program": "our DFT code", "energy_above_hull_meV_per_atom": 96, "magnetic_order": "none"}, "notes_on_the_results": {"notes": ["Within 1.5 eV of the Fermi level the density of states, per eV and atom and averaged over about 0.1 eV, is highest (0.63) at +0.85 eV. Within 1.5 eV of the Fermi level it is lowest (0.18) at −0.05 eV."]}, "run_times": {"this_property": ["Our DFT code, r²SCAN single point with density of states (16 atoms, 432 k-points, 1,587-point k-mesh for the density of states): 17 s on 16 vCPUs (AMD EPYC)."]}}